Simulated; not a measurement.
{"formula": "CoNi7Cu4", "space_group": "P-3m1", "property": "magnetic ground state among collinear orders", "method": {"name": "r²SCAN", "program": "dft", "known_error": "On metals of V to Ni other than oxides and halides in our tests, it told rightly whether a magnet has a net moment or is an antiferromagnet in 82 of 96, made strong magnets' net moments 14% too large on average, and gave moments to 13 of 22 that have no magnetic order. Its competing phases and elements may have used any of our builds. Put on one zero, their energies agreed within 0.13 meV per atom in nine of ten, but about one magnetic run in fifty ended in another state."}, "notes": ["The moments are spins alone, and a site's is that within a sphere whose radius is about 0.4 of its atom's shortest bond.", "A label such as Ni1 counts that element's sites, in the structure's order.", "Moments that are too large can reverse the polarisation's sign, as they do in iron.", "r²SCAN puts the magnetic metals Cr, Fe and Co too low in energy beside many of their compounds, so one that has been made can seem unstable, most of all where that element is among its competing phases.", "In our tests r²SCAN made most magnetic metals' net moments too large, a few by over half. A weak moment can be several times too large, and even a large one may not be real."], "caution": "Some of these results are doubtful; see the notes after them.", "structure": {"cell": {"a": 2.474, "c": 24.446}, "sites": [["Co", "1a", 0, 0, 0], ["Ni", "1b", 0, 0, 0.5], ["Ni", "2c", 0, 0, 0.2509], ["Ni", "2d", "1/3", "2/3", 0.0818], ["Ni", "2d", "1/3", "2/3", 0.332], ["Cu", "2d", "1/3", "2/3", 0.5836], ["Cu", "2d", "1/3", "2/3", 0.8333]], "relaxed_in": "r²SCAN", "starting_structure": "a calculated one from the Alexandria database"}, "values": {"magnetic_order": "ferromagnetic", "kind_of_order_is_decided_in_this_method": false, "net_moment_μB_per_formula_unit": 6.14, "magnetisation_T": 0.55, "site_moments_μB": {"Co": 2.0, "Ni1": 0.43, "Ni2": 0.69, "Ni3": 0.72, "Ni4": 0.71}, "spin_polarisation_at_fermi_level_percent": -68, "list_of_orders": [{"order": "parallel spins", "energy_meV_per_magnetic_atom": 0}, {"order": "parallel spins on Co, Ni2, Ni3 and Ni4 with Ni1 opposed", "energy_meV_per_magnetic_atom": 0.3}, {"order": "spins opposed in none of the Ni2–Ni4 pairs at 2.44 Å, none of the Ni2–Ni3 pairs at 4.37 Å and all of the Ni4–Ni4 pairs at 8.34 Å", "energy_meV_per_magnetic_atom": 0.4}]}, "ground_state": {"method": "r²SCAN", "program": "dft", "energy_above_hull_meV_per_atom": 39}, "notes_on_the_results": {"notes": ["By their coarse meshes of k-points, the list's energies can be several meV off.", "The polarisation is averaged over about 0.1 eV, and is negative since it favours the minority spin.", "The magnetic order is undecided, since the lowest states are too close to rank with confidence. One of them has a net moment of 5.4 μB per formula unit, and the values are for another.", "This is the lowest state found from 24 collinear starts. The list's distances and energies, per magnetic atom, are from rougher runs with fewer k-points, on the structure relaxed from parallel spins. With the full k-points, and relaxed only where that promised a gain, the best other state lies 0.6 meV per magnetic atom higher. The list leaves out further states, from +0.9 up. The atoms that count as magnetic here are all of the Co and 6/7 of the Ni."]}}